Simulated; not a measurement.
{"formula": "Ca4Bi2O9", "space_group": "P-3c1", "property": "Seebeck coefficient against doping and temperature", "of": {"carriers": "holes"}, "method": {"name": "Boltzmann equation at a constant relaxation time, on HSE06's bands with spin–orbit coupling, as our own script fitted them to its levels and r²SCAN's", "program": "The DFT code and BoltzTraP2 26.3.1", "known_error": "In our only tests with gaps over 1 eV in r²SCAN, on three oxides and TiCoSb, whose gaps reach 2.2 eV, it fell short of all 14 measured coefficients, typically by a third."}, "notes": ["BoltzTraP2 interpolated the bands from 57 k-points that symmetry leaves distinct, and misses further points near the edges by about 4 meV.", "Each mass is that of one parabolic band with as many holes and the same conductivity or Seebeck coefficient.", "The values without an axis are for grains of all orientations side by side.", "While one sign of carrier conducts, the coefficient depends on how the relaxation time changes with energy, and not on its length. The second set of values has scattering in proportion to the density of states, which in doped crystals missed measurements by more, nearly always falling short, and sometimes had the wrong sign.", "Doping only moves the Fermi level in the static crystal's bands, which is crude at 10²¹ per cm³. Phonon drag and polarons are left out, and whether the crystal can be so doped or so heated isn't calculated.", "The remaining notes are on the crystal's structure and ground state.", "The gap in r²SCAN is typically 20 to 30% too narrow, by our tests."], "caution": "Some of these results are doubtful; see the notes after them.", "values": {"net_doping_per_cm3": [1e+18, 1e+19, 1e+20, 1e+21], "seebeck_coefficient_microvolt_per_K": {"300 K": [715, 516, 319, 128], "600 K": [800, 602, 404, 209], "900 K": [850, 652, 454, 258]}, "seebeck_coefficient_with_scattering_by_density_of_states_microvolt_per_K": {"300 K": [663, 465, 268, 79], "600 K": [750, 552, 354, 157], "900 K": [803, 605, 407, 210]}, "seebeck_coefficient_by_axis_microvolt_per_K": {"a": {"300 K": [718, 520, 322, 134], "600 K": [806, 608, 410, 216], "900 K": [857, 659, 461, 264]}, "c": {"300 K": [711, 513, 315, 122], "600 K": [792, 594, 396, 200], "900 K": [842, 644, 446, 249]}}, "conductivity_over_relaxation_time_1e18_per_ohm_m_s": {"300 K": [0.0058, 0.058, 0.56, 4.4], "600 K": [0.0027, 0.027, 0.26, 2.3], "900 K": [0.0016, 0.016, 0.16, 1.5]}, "conductivity_over_relaxation_time_by_axis_1e18_per_ohm_m_s": {"a": {"300 K": [0.0046, 0.045, 0.44, 3.5], "600 K": [0.0022, 0.022, 0.22, 1.9], "900 K": [0.0014, 0.014, 0.14, 1.3]}, "c": {"300 K": [0.0082, 0.082, 0.8, 6.1], "600 K": [0.0036, 0.036, 0.36, 3.1], "900 K": [0.0021, 0.021, 0.21, 1.9]}}, "fermi_level_below_the_valence_band_top_eV": {"300 K": [-0.16, -0.1, -0.04, 0.03], "600 K": [-0.39, -0.28, -0.16, -0.03], "900 K": [-0.65, -0.47, -0.29, -0.11]}, "conductivity_mass_in_electron_masses": {"300 K": [4.9, 4.9, 5.0, 6.4], "600 K": [11, 11, 11, 12], "900 K": [17, 17, 18, 19]}, "seebeck_mass_in_electron_masses": {"300 K": [5.5, 5.5, 5.5, 4.9], "600 K": [5.4, 5.4, 5.3, 5.2], "900 K": [5.3, 5.3, 5.3, 5.2]}, "highest_power_factor_over_relaxation_time_1e10_W_per_m_K2_s": {"300 K": 8.5, "600 K": 10, "900 K": 9.9}, "doping_at_that_power_factor_per_cm3": {"300 K": 5e+20, "600 K": 1e+21, "900 K": 1e+21}, "seebeck_coefficient_at_that_power_factor_microvolt_per_K": {"300 K": 190, "600 K": 209, "900 K": 258}, "gap_of_these_bands_eV": 3.18}, "structure": {"cell": {"a": 5.753, "c": 15.122}, "sites": [["Ca", "4d", "1/3", "2/3", 0.0227], ["Ca", "4d", "1/3", "2/3", 0.3075], ["Bi", "4c", 0, 0, 0.1451], ["O", "6f", 0.2689, 0, 0.25], ["O", "12g", 0.0387, 0.3432, 0.9125]], "relaxed_in": "r²SCAN", "starting_structure": "a calculated one from the Alexandria database"}, "ground_state": {"method": "r²SCAN", "program": "dft", "energy_above_hull_meV_per_atom": 7, "magnetic_order": "none"}, "notes_on_the_results": {"notes": ["The bands are r²SCAN's, corrected by a fit to HSE06's own levels at 45 k-points. Near the edges the fit misses a point that is left out of it by about 14 meV, on average.", "The bands have a gap of 3.18 eV, against a gap of 2.12 eV in r²SCAN with spin–orbit coupling.", "Within 0.3 eV of their top, the valence bands have maxima at M (3 valleys), at Γ (one valley, 0.07 eV lower), at L (3 valleys, 0.11 eV lower), at Γ (one valley, shared by 3 bands, 0.11 eV lower) and further off at other points. Near the valence band's top the fit misses one of HSE06's own levels by 72 meV, so a valley there may be only the fit's, and the holes' masses and coefficients may be well off. Valleys with a barrier of under 15 meV between them count as one.", "In so long a cell, one of the valleys that are listed at M and L may be only another's fold along c.", "The highest power factor is sought among the dopings of 10¹⁷ to 10²¹ per cm³ that give the coefficient the carriers' own sign, and leave the Fermi level within 0.5 eV of the gap. At 600 and 900 K it is still rising at one of those limits.", "The remaining notes are on the crystal's structure and ground state.", "The crystal lies 7 meV per atom above another structure of this formula, one built by analogy with a form of Ca₄Nb₂O₉, in space group P2_1/c."]}, "run_times": {"this_property": ["r²SCAN+SOC single point with band energies, 5 runs (30 atoms, 36 k-points): from 17 s (bands at 3 k-points) to 46 s (bands at 36 k-points) on 16 vCPUs (AMD EPYC), summing to 2.7 min.", "Gaussian-process model of a hybrid's correction to the bands, 4 runs: 1 s each on 4 vCPUs (AMD EPYC), summing to 4 s.", "HSE06+SOC single point with band energies, 7 runs (30 atoms, 9 k-points, bands at 6 k-points, light settings): 98 s to 2.1 min each on 32 vCPUs (AMD EPYC), summing to 13 min.", "BoltzTraP2, band interpolation and Boltzmann transport (30 atoms, 34 bands, 57 irreducible k-points): 5 s on 4 vCPUs (AMD EPYC).", "BoltzTraP2, band interpolation and search for valleys (30 atoms, 34 bands, 57 irreducible k-points): 2 s on 4 vCPUs (AMD EPYC).", "Together these used 7.9 vCPU-hours."]}}